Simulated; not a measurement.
{"formula": "Cr2O3", "space_group": "Pbcn", "property": "refractive index and optical absorption", "method": {"name": "r²SCAN+U by independent particles, moved to HSE06's gap, without excitons, local fields, phonons or spin–orbit coupling", "program": "dft", "known_error": "We have no test on magnets, and in our tests on 54 other crystals with direct gaps over 1.2 eV, it missed the refractive index measured below the gap by 3% on average."}, "notes": ["In a magnet one shift for all transitions is crude, and those within an ion's own shell, which colour many such crystals, are missing.", "The onsets share the error of HSE06's gap. In our tests on 44 magnetic insulators of 3d metals, HSE06 missed the measured gap, mostly an edge of absorption, by 0.7 eV on average, and was usually too wide.", "Coordinates of k are in the reciprocal axes of the conventional cell.", "The remaining notes are on the crystal's structure and ground state.", "In our tests on oxides, the gap in r²SCAN with a U missed measured ones by 0.5 eV on average, and was about as often too wide as too narrow.", "r²SCAN+U can choose the wrong magnetic order, or give one to a crystal that really has none."], "structure": {"cell": {"a": 7.188, "b": 5.031, "c": 5.207}, "sites": [["Cr", "8d", 0.1048, 0.2497, 0.0355], ["O", "4c", 0, 0.5524, 0.25], ["O", "8d", 0.152, 0.1083, 0.3952]], "relaxed_in": "r²SCAN+U (U = 1 eV on Cr)", "starting_structure": "a calculated one from the Alexandria database"}, "values": {"refractive_index_at_long_wavelengths": 2.29, "electronic_permittivity": 5.25, "refractive_index_at_589_nm": 2.36, "refractive_index_at_589_nm_by_polarisation": {"along a": 2.34, "along b": 2.36, "along c": 2.39}, "birefringence_at_long_wavelengths": 0.043, "birefringence_at_589_nm": 0.05, "abbe_number": 25, "onset_of_direct_absorption_at_1_per_μm_eV": 4.54, "onset_above_band_gap_eV": 0.04, "onset_of_direct_absorption_at_10_per_μm_eV": 4.71, "direct_absorption_at_589_nm_per_μm": 0, "efficiency_of_an_ideal_solar_cell_0.5_μm_thick_by_direct_absorption_percent": 0.0}, "measured": ["Measured on Cr2O3 (R-3c): electronic permittivity 6.5 (square of refractive index).", "Measured on Cr2O3 (eskolaite, R-3c): refractive index 2.5 (approximate value).", "Measured on Cr2O3 (trigonal, R-3c): refractive index 2.5 (in the basal plane).", "Measured on Cr2O3 (corundum, R-3c): refractive index 2.5 (at 589 nm, along c).", "Measured on Cr2O3 (R-3c): refractive index 2.5 (at 671 nm)."], "ground_state": {"method": "r²SCAN+U", "program": "dft", "energy_above_hull_meV_per_atom": 50, "magnetic_order": "antiferromagnetic"}, "notes_on_the_results": {"notes": ["Every transition is moved up by 1.49 eV, which makes the least direct gap 4.53 eV, as in HSE06. The band gap in HSE06 is 4.50 eV, and without phonons nothing is absorbed between the two.", "The transition across r²SCAN+U's least direct gap, at a point near k = (0, 0.48, 0.3), is weak: its Kane energy 2|p|²/m is 0.06 eV, as a mean over polarisations (0.03 along a, 0.01 along b and 0.16 along c). Several states lie at each end, and the Kane energy is summed over those at one end. The first transition at that point whose mean Kane energy is 1 eV or more lies 2.50 eV higher.", "The polarisations' onsets lie close together: their spread, from where one reaches 1 per μm to where all do, is 0.06 eV.", "Up to 12 eV, the mean ε₂, smoothed by 0.1 eV, has peaks of 5.0 at 5.6 eV and 9.4 at 7.1 eV.", "The remaining notes are on the crystal's structure and ground state.", "The crystal lies 50 meV per atom above another structure of this formula, a measured one (COD 9015000) in space group R-3c."]}, "run_times": {"this_property": ["HSE06 single point with band energies (20 atoms, 36 k-points, bands at 9 k-points, spin-polarised): 57 s on 16 vCPUs (AMD EPYC).", "r²SCAN+U single point with independent-particle optics (20 atoms, 200 k-points, 100-point k-mesh for the optics, 180 bands, k·p interpolation between the k-points, spin-polarised): 73 s on 16 vCPUs (AMD EPYC).", "r²SCAN+U single point with independent-particle optics (20 atoms, 200 k-points, 1 k-point for the optics, 69 empty bands, spin-polarised): 75 s on 16 vCPUs (AMD EPYC).", "Together these used 55 vCPU-minutes."]}}